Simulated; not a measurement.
{"formula": "Sc5Co5Ga", "space_group": "Cmcm", "property": "orbital make-up of the electronic states", "method": {"name": "r²SCAN, with Löwdin's projections of the states", "program": "our DFT code", "known_error": "In our tests on 61 crystals, our DFT code and VASP agreed within 0.05 eV on a centre and 1 point on a share nine times in ten, but another choice of orbitals often changes a share by 10 to 60% of itself, and typically moves a centre by 0.1 eV, or by 0.3 for an early metal's d and 0.7 for a metal's p."}, "notes": ["Our DFT code projects the states on free atoms' orbitals, made orthogonal by Löwdin's method, and our own script averages over energy, so counts and shares are approximate.", "A shell's centre is the mean energy of the middle 80% of its filled states, over all its element's atoms, and its marks are the means around their 10% and 90% points. Its count includes its share of the bonds, so a formally empty shell has one too.", "Energies are from the Fermi level, and states are counted down to −12 eV, or −17 for Sc 3d, Ga 4s and Ga 4p. A shell may have gaps between its marks, so its centre is a mean and needn't be a level. Weight in a distant band can pull a mark far out, and the centre too.", "Densities of states are of both spins, and are converged to about 5%, except beside narrow peaks and in dips. Those at the Fermi level are averaged over about 0.1 eV, so beside a steep edge they take in its tail.", "The rest of the states lies in shells that aren't named, such as most elements' outer s, or in no orbital, as between the atoms. Most metals' empty p shells aren't projected on, so their neighbours' counts and shares take in part of that weight.", "The d shell of Sc is wide enough to take in part of the neighbours' states, so its weight in the filled states and at the Fermi level can be too high.", "The remaining notes are on the crystal's structure and ground state.", "r²SCAN puts the magnetic metals Cr, Fe and Co too low in energy beside many of their compounds, so one that has been made can seem unstable, most of all where that element is among its competing phases.", "r²SCAN can give a metal moments that are too large, or that the real one lacks, and can choose the wrong order."], "caution": "The crystal's structure or ground state is in some doubt; see the notes after the results.", "values": {"filled_shells": {"Sc 3d": {"electrons_per_atom": 1.8, "centre_eV": -1.88, "lower_mark_eV": -3.8, "upper_mark_eV": -0.4}, "Co 3d": {"electrons_per_atom": 7.9, "centre_eV": -2.11, "lower_mark_eV": -3.6, "upper_mark_eV": -0.9}, "Ga 4s": {"electrons_per_atom": 1.3, "centre_eV": -7.11, "lower_mark_eV": -8.4, "upper_mark_eV": -3.2}, "Ga 4p": {"electrons_per_atom": 2.7, "centre_eV": -2.97, "lower_mark_eV": -5.0, "upper_mark_eV": -0.8}}, "states_at_the_fermi_level_per_eV_per_atom": 0.64, "mean_states_per_eV_per_atom_in_ranges_from_the_fermi_level": {"−1.5 to 0 eV": 1.04, "−0.3 to 0 eV": 0.6, "0 to 0.3 eV": 0.63, "0 to 1.5 eV": 1.03}, "shares_at_the_fermi_level_percent": {"Sc 3d": 38, "Co 3d": 35, "Ga 4p": 7, "the rest": 19}, "states_at_the_fermi_level_per_eV_per_atom_of_its_element": {"Sc 3d": 0.54, "Co 3d": 0.5, "Ga 4s": 0.024, "Ga 4p": 0.5}}, "structure": {"cell": {"a": 4.002, "b": 9.308, "c": 19.441}, "sites": [["Sc", "4c", 0, 0.3036, 0.25], ["Sc", "8f", 0, 0.0064, 0.156], ["Sc", "8f", 0, 0.2985, 0.0645], ["Co", "4c", 0, 0.599, 0.25], ["Co", "8f", 0, 0.2859, 0.6534], ["Co", "8f", 0, 0.4133, 0.5585], ["Ga", "4a", 0, 0, 0]], "relaxed_in": "r²SCAN", "starting_structure": "a guess, made by putting other elements into another crystal's structure, and relaxing or resizing it with learned potentials"}, "ground_state": {"method": "r²SCAN", "program": "our DFT code", "energy_above_hull_meV_per_atom": 127, "magnetic_order": "antiferromagnetic"}, "notes_on_the_results": {"notes": ["Within 1.5 eV of the Fermi level the density of states, per eV and atom and averaged over about 0.1 eV, is highest (1.60) at −1.25 eV. Within 1.5 eV of the Fermi level it is lowest (0.56) at +0.15 eV.", "The remaining notes are on the crystal's structure and ground state.", "In its magnetic order, a distortion shifts atoms by up to 0.01 Å, which is averaged out in the structure that is given."]}, "run_times": {"this_property": ["Our DFT code, r²SCAN single point with density of states (44 atoms, 105 k-points, 504-point k-mesh for the density of states, spin-polarised): 17 min on 16 vCPUs (Intel Xeon)."]}}